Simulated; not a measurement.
{"formula": "LuBiO3", "space_group": "Pnma", "property": "point defect", "of": {"defect": "interstitial O"}, "method": {"name": "r²SCAN supercell at one k-point, searched from several starting structures in PBEsol, corrected for its size, and set against HSE06's band edges", "program": "VASP 6.6.1, with our DFT code for the band edges and the permittivity, and pydefect 0.10.1 for the correction"}, "notes": ["Charges from 0 to −2 were calculated, in a supercell of 80 atoms whose images lie 11.4 Å apart. There, at one mean-value k-point, away from Γ, VASP relaxed nine defect structures with PBEsol, and then, with r²SCAN, the best at each charge that the defect held. A relaxation stops, often at its first step in the second functional, once it is predicted to gain under 4 meV more in the first or 8 meV in the second, and that gain is counted. One that runs out of steps may have up to 50 meV left. The size correction (after Kumagai and Oba) uses a static permittivity of 25 to 45 by axis.", "Only its likeliest places were calculated, so a lower one may have been missed. Only the nearest neighbours are listed, so longer bonds may be left out. In such a compound of Bi, HSE06's gap may be too wide as well as too narrow, and the levels' depths err with it. The edges' error also passes into the formation energies of charged states, and of those with a shallow or localised carrier.", "The remaining notes are on the crystal's structure and ground state.", "With spin–orbit coupling a gap in r²SCAN is usually too narrow, so it needn't be nearer the real one than the gap without."], "caution": "Some of these results are doubtful; see the notes after them.", "structure": {"cell": {"a": 6.122, "b": 8.282, "c": 5.683}, "sites": [["Lu", "4a", 0, 0, 0], ["Bi", "4c", 0.0333, 0.25, 0.4878], ["O", "4c", 0.4538, 0.25, 0.639], ["O", "8d", 0.1828, 0.5635, 0.669]], "relaxed_in": "r²SCAN", "starting_structure": "a calculated one from the Open Quantum Materials Database"}, "values": {"host_band_gap_eV": 3.96, "stable_charges": [0, -2], "further_charges_may_be_stable": true, "transition_levels": [{"charges": "0/-2", "above_valence_band_eV": 0.94, "below_conduction_band_eV": 3.02}], "formation_energy_with_fermi_level_at_valence_band_top_eV": {"0": 2.14, "-2": 4.01}, "formation_energy_with_fermi_level_in_mid_gap_eV": 0.05, "growth_for_these_energies": {"favours_the_defect": "most", "chemical_potentials_from_elements_at_0_K_eV": {"O": -1.1}, "in_equilibrium_with": ["the phases into which the crystal would decompose, in its place", "O₂ gas at 1000 K and 1 bar"]}, "opposite_growth": {"chemical_potentials_from_elements_at_0_K_eV": {"O": -2.14}, "in_equilibrium_with": ["the phases into which the crystal would decompose, in its place", "elemental Bi", "solid Bi₂O₃ from the Materials Project"], "adds_to_formation_energy_eV": 1.04}}, "ground_state": {"method": "r²SCAN", "program": "our DFT code", "energy_above_hull_meV_per_atom": 36, "magnetic_order": "none"}, "notes_on_the_results": {"notes": ["Aligned by the mean electrostatic potential, HSE06's valence-band top lies 0.46 eV below r²SCAN's, and its conduction-band bottom 0.17 eV above r²SCAN's, whose gap is 3.33 eV with the supercell's settings. These values leave out spin–orbit coupling, which narrows the ground state's gap by 0.46 eV. Unless it is said below, a deep level stays put while those edges move, so its depth changes by that edge's shift.", "The level (0/−2) takes more than one electron at once (negative U), and there the charge −1 lies 0.15 eV higher with its hole self-trapped (and its self-interaction taken out).", "At a charge of −2, it has 2 Bi at 2.11 to 2.37 Å, 2 Lu at 2.27 to 2.32 Å and 3 O at 2.49 to 2.57 Å, and one O atom has moved 1.2 Å away from it. At a charge of 0, it has 1 O at 1.51 Å.", "These energies put the crystal 36 meV per atom above its competing phases of other formulas, so it is taken as level with them, which narrows the chemical potentials' range or fixes them. From its element at 0 K, whatever else that would form, it costs 1.10 eV less.", "The following capture's numbers are only for information, and aren't settled, since one of its two states is never stable. At a charge of −1 the defect can capture an electron from the conduction-band bottom, which frees 3.17 eV. The atoms then move, by 9.6 amu^½ Å in mass-weighted distance, and give 1.17 eV to phonons, so the emission peaks at 2.00 eV. Of that relaxation, 0.32 eV is the correction for the cell's size, mostly for the ions' polarisation beyond it. The motion and its forces are only those within the cell. By the forces that set off that motion, the phonons' mean energy is 60 meV, and so the Huang–Rhys factor is 20. That makes the band 0.62 eV wide at half its height in the cold, and 0.69 eV at 300 K. The two states' parabolas cross 0.85 eV up, which is the classical barrier to capture without light. Any error in HSE06's gap passes into these energies. This capture is at the level (−1/−2), 0.79 eV above the valence-band top and 3.17 eV below the conduction-band bottom. That isn't among the levels above, since the state at a charge of −1 misses being stable by 0.15 eV where it comes nearest. In that state the hole traps itself. It is shared by two O, which close from 2.53 to 2.11 Å and hold 40% and 34% of its orbital.", "No run was made at a positive charge, since the search stops where PBEsol shows no level of the defect's own for more holes, so such a state isn't ruled out.", "With the Fermi level at the valence-band top, the formation energy is 3.22 eV at a charge of −1. By these runs that charge is never stable.", "O₂ is taken as no richer than at 1000 K and 1 bar, and all else is at 0 K. With the Fermi level less than 1.95 eV below the conduction-band bottom its energy is below zero, so it would form until it had pushed the Fermi level back.", "Another form of this crystal is 5 meV per atom lower, so this one may be unstable to a distortion that this supercell can't hold.", "The remaining notes are on the crystal's structure and ground state.", "Without spin–orbit coupling, a wide gap in r²SCAN of an oxide of Bi is typically within about 10% of the measured edge of absorption."], "on_the_method": {"known_error": "This sort of defect wasn't checked systematically, but donors' levels deeper than 0.1 eV were 0.4 eV from measured ones on average, and anion vacancies' 0.6 eV; formation energies were 0.5 eV off for Schottky and Frenkel pairs, nearly all in halides, and a like calculation of neutral oxygen vacancies was 0.8 eV off."}}, "run_times": {"this_property": ["Our DFT code, r²SCAN single point (20 atoms, 36 k-points): 10 s on 4 vCPUs (AMD EPYC).", "Our DFT code, HSE06 single point with band energies (20 atoms, 24 k-points, bands at 3 k-points): 95 s on 16 vCPUs (AMD EPYC).", "Our DFT code, r²SCAN single point with band energies (20 atoms, 64 k-points, bands at 4 k-points): 17 s on 4 vCPUs (AMD EPYC).", "Our DFT code, r²SCAN DFPT Γ-point phonons, permittivity and Born charges with their ground state (20 atoms, 36 k-points, further k-points of its own for the field's response): 74 s on 16 vCPUs (AMD EPYC).", "pydefect, finite-size charge corrections, 15 runs: 2 to 4 s each on 4 vCPUs (AMD EPYC), summing to 44 s.", "Its runs, timed or not, include those on the perfect crystal, and any on an element, but not those behind its hull of competing phases."]}}